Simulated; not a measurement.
{"series": "Core levels after adsorption of N2O on the close-packed faces of bare metals", "what_changes": "the metal", "about": "These values are gathered from the members' own records, and the series may have further members that aren't given here. A pair of members is compared in the methods that have both. The methods disagree on it if two put it in opposite orders, each by more than any stated margin, and it's otherwise too close to tell if one is within that margin. Signs are counted likewise. A percentage is null where the mean size is within the margin. Agreement between methods doesn't show that they're right.", "quantities": [{"quantity": "O 1s binding energy from the Fermi level, in eV", "methods_and_checks": ["Plane-wave PAW DFT in VASP 6.6.1, as the difference of total energies with and without a core hole, corrected on a surface for the hole's periodic images. Each functional takes the same structure, which r²SCAN+rVV10 in our DFT code relaxed, mostly from a learned potential's proposal. Each element's binding energies are tied to one measured line, so the functionals' agreement on their size shows little, and it's their changes between members that test them. The runs have a frozen core, and on our test molecules r²SCAN's 2p shifts of Al, Si, P and S were on average 6 to 7% larger than all-electron PySCF's, by up to 0.6 eV, and some metals' were off by as large a share or more. A small shift whose initial- and final-state parts nearly cancel can be off by a larger one. A member with unlike atoms of an element gives the sort that its note names. Unless the quantity names an element, that atom can be of another element from one member to the next, as the one that binds comes first. Outside metals each face has its own zero, its vacuum level, so a change of binding energy between faces includes that of their potentials, and spectra wouldn't show it as it stands. Members can differ in their site and coverage, and their own records have the known errors."], "members": [{"member": "bare Al(111)", "note": "1s of O in N2O, bonded to N, and to Al of the surface; its sort is unchecked against measurements", "r²SCAN": 531.09, "RPBE": 531.13, "PBEsol": 531.31}, {"member": "bare Co(0001)", "note": "1s of O in N2O, bonded to N, and to Co of the surface", "r²SCAN": 530.1, "RPBE": 530.18, "PBEsol": 530.35}, {"member": "bare Mo(110)", "note": "1s of O in N2O, bonded to N, and to Mo of the surface", "r²SCAN": 531.0, "RPBE": 531.04, "PBEsol": 531.2}, {"member": "bare Ru(0001)", "note": "1s of O in N2O, bonded to N, and to Ru of the surface", "r²SCAN": 530.1, "RPBE": 530.21, "PBEsol": 530.38}, {"member": "bare Rh(111)", "note": "1s of O in N2O, bonded to N", "r²SCAN": 530.6, "RPBE": 530.64, "PBEsol": 530.73}, {"member": "bare W(110)", "note": "1s of O in N2O, bonded to N, and to W of the surface; its sort is unchecked against measurements", "r²SCAN": 530.62, "RPBE": 530.7, "PBEsol": 530.88}, {"member": "bare Ir(111)", "note": "1s of O in N2O, bonded to N, and to Ir of the surface", "r²SCAN": 530.33, "RPBE": 530.44, "PBEsol": 530.63}], "agreement": {"margin": 0.1, "all methods": {"on_each_member's_sign": {"agree": 7, "disagree": 0}, "on_each_pair's_order": {"agree": 17, "disagree": 0, "too_close_to_tell": 4}}, "RPBE against r²SCAN": {"on_each_member's_sign": {"agree": 7, "disagree": 0}, "on_each_pair's_order": {"agree": 18, "disagree": 0, "too_close_to_tell": 3}, "mean_difference": 0.0714, "mean_absolute_difference_as_percent_of_the_mean_size": 0.0, "mean_absolute_difference_in_changes_between_members_as_percent_of_their_mean_size": 7.7}, "PBEsol against r²SCAN": {"on_each_member's_sign": {"agree": 7, "disagree": 0}, "on_each_pair's_order": {"agree": 17, "disagree": 0, "too_close_to_tell": 4}, "mean_difference": 0.234, "mean_absolute_difference_as_percent_of_the_mean_size": 0.0, "mean_absolute_difference_in_changes_between_members_as_percent_of_their_mean_size": 14.0}}}, {"quantity": "shift from free N2O's O bonded to N, in eV", "methods_and_checks": ["Plane-wave PAW DFT in VASP 6.6.1, as the difference of total energies with and without a core hole, corrected on a surface for the hole's periodic images. Each functional takes the same structure, which r²SCAN+rVV10 in our DFT code relaxed, mostly from a learned potential's proposal. Each element's binding energies are tied to one measured line, so the functionals' agreement on their size shows little, and it's their changes between members that test them. The runs have a frozen core, and on our test molecules r²SCAN's 2p shifts of Al, Si, P and S were on average 6 to 7% larger than all-electron PySCF's, by up to 0.6 eV, and some metals' were off by as large a share or more. A small shift whose initial- and final-state parts nearly cancel can be off by a larger one. A member with unlike atoms of an element gives the sort that its note names. Unless the quantity names an element, that atom can be of another element from one member to the next, as the one that binds comes first. Outside metals each face has its own zero, its vacuum level, so a change of binding energy between faces includes that of their potentials, and spectra wouldn't show it as it stands. Members can differ in their site and coverage, and their own records have the known errors."], "members": [{"member": "bare Al(111)", "note": "1s of O in N2O, bonded to N, and to Al of the surface; counted from free N2O's O bonded to N; its sort is unchecked against measurements", "r²SCAN": -6.64, "RPBE": -6.55, "PBEsol": -6.42}, {"member": "bare Co(0001)", "note": "1s of O in N2O, bonded to N, and to Co of the surface; counted from free N2O's O bonded to N", "r²SCAN": -6.69, "RPBE": -6.68, "PBEsol": -6.36}, {"member": "bare Mo(110)", "note": "1s of O in N2O, bonded to N, and to Mo of the surface; counted from free N2O's O bonded to N", "r²SCAN": -6.17, "RPBE": -6.16, "PBEsol": -5.89}, {"member": "bare Ru(0001)", "note": "1s of O in N2O, bonded to N, and to Ru of the surface; counted from free N2O's O bonded to N", "r²SCAN": -6.66, "RPBE": -6.57, "PBEsol": -6.26}, {"member": "bare Rh(111)", "note": "1s of O in N2O, bonded to N; counted from free N2O's O bonded to N", "r²SCAN": -6.07, "RPBE": -6.03, "PBEsol": -5.8}, {"member": "bare W(110)", "note": "1s of O in N2O, bonded to N, and to W of the surface; counted from free N2O's O bonded to N; its sort is unchecked against measurements", "r²SCAN": -6.27, "RPBE": -6.25, "PBEsol": -6.03}, {"member": "bare Ir(111)", "note": "1s of O in N2O, bonded to N, and to Ir of the surface; counted from free N2O's O bonded to N", "r²SCAN": -5.91, "RPBE": -5.85, "PBEsol": -5.55}], "agreement": {"margin": 0.1, "all methods": {"on_each_member's_sign": {"agree": 7, "disagree": 0}, "on_each_pair's_order": {"agree": 16, "disagree": 0, "too_close_to_tell": 5}}, "RPBE against r²SCAN": {"on_each_member's_sign": {"agree": 7, "disagree": 0}, "on_each_pair's_order": {"agree": 16, "disagree": 0, "too_close_to_tell": 5}, "mean_difference": 0.0457, "mean_absolute_difference_as_percent_of_the_mean_size": 0.7, "mean_absolute_difference_in_changes_between_members_as_percent_of_their_mean_size": 11.0}, "PBEsol against r²SCAN": {"on_each_member's_sign": {"agree": 7, "disagree": 0}, "on_each_pair's_order": {"agree": 16, "disagree": 0, "too_close_to_tell": 5}, "mean_difference": 0.3, "mean_absolute_difference_as_percent_of_the_mean_size": 4.7, "mean_absolute_difference_in_changes_between_members_as_percent_of_their_mean_size": 21.1}}}, {"quantity": "N 1s binding energy from the Fermi level, in eV", "methods_and_checks": ["Plane-wave PAW DFT in VASP 6.6.1, as the difference of total energies with and without a core hole, corrected on a surface for the hole's periodic images. Each functional takes the same structure, which r²SCAN+rVV10 in our DFT code relaxed, mostly from a learned potential's proposal. Each element's binding energies are tied to one measured line, so the functionals' agreement on their size shows little, and it's their changes between members that test them. The runs have a frozen core, and on our test molecules r²SCAN's 2p shifts of Al, Si, P and S were on average 6 to 7% larger than all-electron PySCF's, by up to 0.6 eV, and some metals' were off by as large a share or more. A small shift whose initial- and final-state parts nearly cancel can be off by a larger one. A member with unlike atoms of an element gives the sort that its note names. Unless the quantity names an element, that atom can be of another element from one member to the next, as the one that binds comes first. Outside metals each face has its own zero, its vacuum level, so a change of binding energy between faces includes that of their potentials, and spectra wouldn't show it as it stands. Members can differ in their site and coverage, and their own records have the known errors."], "members": [{"member": "bare Al(111)", "note": "1s of N in N2O, bonded to N, and to 3 Al of the surface; its sort is unchecked against measurements", "r²SCAN": 397.95, "RPBE": 397.94, "PBEsol": 398.16}, {"member": "bare Co(0001)", "note": "1s of N in N2O, bonded to N, and to 3 Co of the surface", "r²SCAN": 397.76, "RPBE": 397.83, "PBEsol": 398.05}, {"member": "bare Mo(110)", "note": "1s of N in N2O, bonded to O and N, and to 3 Mo of the surface", "r²SCAN": 400.37, "RPBE": 400.41, "PBEsol": 400.63}, {"member": "bare Ru(0001)", "note": "1s of N in N2O, bonded to N, and to 3 Ru of the surface", "r²SCAN": 398.14, "RPBE": 398.21, "PBEsol": 398.43}, {"member": "bare Rh(111)", "note": "1s of N in N2O, bonded to N, and to 2 Rh of the surface", "r²SCAN": 397.4, "RPBE": 397.49, "PBEsol": 397.68}, {"member": "bare W(110)", "note": "1s of N in N2O, bonded to N, and to 3 W of the surface; its sort is unchecked against measurements", "r²SCAN": 397.82, "RPBE": 397.91, "PBEsol": 398.12}, {"member": "bare Ir(111)", "note": "1s of N in N2O, bonded to N, and to Ir of the surface", "r²SCAN": 397.38, "RPBE": 397.41, "PBEsol": 397.6}]}, {"quantity": "shift from free N2O's N bonded to N, in eV", "methods_and_checks": ["Plane-wave PAW DFT in VASP 6.6.1, as the difference of total energies with and without a core hole, corrected on a surface for the hole's periodic images. Each functional takes the same structure, which r²SCAN+rVV10 in our DFT code relaxed, mostly from a learned potential's proposal. Each element's binding energies are tied to one measured line, so the functionals' agreement on their size shows little, and it's their changes between members that test them. The runs have a frozen core, and on our test molecules r²SCAN's 2p shifts of Al, Si, P and S were on average 6 to 7% larger than all-electron PySCF's, by up to 0.6 eV, and some metals' were off by as large a share or more. A small shift whose initial- and final-state parts nearly cancel can be off by a larger one. A member with unlike atoms of an element gives the sort that its note names. Unless the quantity names an element, that atom can be of another element from one member to the next, as the one that binds comes first. Outside metals each face has its own zero, its vacuum level, so a change of binding energy between faces includes that of their potentials, and spectra wouldn't show it as it stands. Members can differ in their site and coverage, and their own records have the known errors."], "members": [{"member": "bare Al(111)", "note": "1s of N in N2O, bonded to N, and to 3 Al of the surface; counted from free N2O's N bonded to N; its sort is unchecked against measurements", "r²SCAN": -6.5, "RPBE": -6.36, "PBEsol": -6.21}, {"member": "bare Co(0001)", "note": "1s of N in N2O, bonded to N, and to 3 Co of the surface; counted from free N2O's N bonded to N", "r²SCAN": -5.75, "RPBE": -5.66, "PBEsol": -5.31}, {"member": "bare Mo(110)", "note": "1s of N in N2O, bonded to N, and to 3 Mo of the surface; counted from free N2O's N bonded to N", "r²SCAN": -6.01, "RPBE": -5.88, "PBEsol": -5.58}, {"member": "bare Ru(0001)", "note": "1s of N in N2O, bonded to N, and to 3 Ru of the surface; counted from free N2O's N bonded to N", "r²SCAN": -5.33, "RPBE": -5.19, "PBEsol": -4.87}, {"member": "bare Rh(111)", "note": "1s of N in N2O, bonded to N, and to 2 Rh of the surface; counted from free N2O's N bonded to N", "r²SCAN": -5.98, "RPBE": -5.82, "PBEsol": -5.5}, {"member": "bare W(110)", "note": "1s of N in N2O, bonded to N, and to 3 W of the surface; counted from free N2O's N bonded to N; its sort is unchecked against measurements", "r²SCAN": -5.78, "RPBE": -5.68, "PBEsol": -5.43}, {"member": "bare Ir(111)", "note": "1s of N in N2O, bonded to N, and to Ir of the surface; counted from free N2O's N bonded to N", "r²SCAN": -5.57, "RPBE": -5.51, "PBEsol": -5.22}], "agreement": {"margin": 0.1, "all methods": {"on_each_member's_sign": {"agree": 7, "disagree": 0}, "on_each_pair's_order": {"agree": 17, "disagree": 0, "too_close_to_tell": 4}}, "RPBE against r²SCAN": {"on_each_member's_sign": {"agree": 7, "disagree": 0}, "on_each_pair's_order": {"agree": 19, "disagree": 0, "too_close_to_tell": 2}, "mean_difference": 0.117, "mean_absolute_difference_as_percent_of_the_mean_size": 2.0, "mean_absolute_difference_in_changes_between_members_as_percent_of_their_mean_size": 9.5}, "PBEsol against r²SCAN": {"on_each_member's_sign": {"agree": 7, "disagree": 0}, "on_each_pair's_order": {"agree": 17, "disagree": 0, "too_close_to_tell": 4}, "mean_difference": 0.4, "mean_absolute_difference_as_percent_of_the_mean_size": 6.8, "mean_absolute_difference_in_changes_between_members_as_percent_of_their_mean_size": 19.0}}}, {"quantity": "shift from free N2O's N bonded to N and O, in eV", "methods_and_checks": ["Plane-wave PAW DFT in VASP 6.6.1, as the difference of total energies with and without a core hole, corrected on a surface for the hole's periodic images. Each functional takes the same structure, which r²SCAN+rVV10 in our DFT code relaxed, mostly from a learned potential's proposal. Each element's binding energies are tied to one measured line, so the functionals' agreement on their size shows little, and it's their changes between members that test them. The runs have a frozen core, and on our test molecules r²SCAN's 2p shifts of Al, Si, P and S were on average 6 to 7% larger than all-electron PySCF's, by up to 0.6 eV, and some metals' were off by as large a share or more. A small shift whose initial- and final-state parts nearly cancel can be off by a larger one. A member with unlike atoms of an element gives the sort that its note names. Unless the quantity names an element, that atom can be of another element from one member to the next, as the one that binds comes first. Outside metals each face has its own zero, its vacuum level, so a change of binding energy between faces includes that of their potentials, and spectra wouldn't show it as it stands. Members can differ in their site and coverage, and their own records have the known errors."], "members": [{"member": "bare Al(111)", "note": "1s of N in N2O, bonded to O and N; counted from free N2O's N bonded to N and O; its sort is unchecked against measurements", "r²SCAN": -9.82, "RPBE": -9.48, "PBEsol": -9.38}, {"member": "bare Co(0001)", "note": "1s of N in N2O, bonded to N and O, and to Co of the surface; counted from free N2O's N bonded to N and O", "r²SCAN": -8.41, "RPBE": -8.18, "PBEsol": -7.88}, {"member": "bare Mo(110)", "note": "1s of N in N2O, bonded to O and N, and to 3 Mo of the surface; counted from free N2O's N bonded to N and O", "r²SCAN": -7.59, "RPBE": -7.33, "PBEsol": -7.02}, {"member": "bare Ru(0001)", "note": "1s of N in N2O, bonded to N and O, and to Ru of the surface; counted from free N2O's N bonded to N and O", "r²SCAN": -8.48, "RPBE": -8.21, "PBEsol": -7.93}, {"member": "bare Rh(111)", "note": "1s of N in N2O, bonded to O and N, and to Rh of the surface; counted from free N2O's N bonded to N and O", "r²SCAN": -6.53, "RPBE": -6.37, "PBEsol": -6.05}, {"member": "bare W(110)", "note": "1s of N in N2O, bonded to N and O, and to 2 W of the surface; counted from free N2O's N bonded to N and O; its sort is unchecked against measurements", "r²SCAN": -7.82, "RPBE": -7.59, "PBEsol": -7.35}, {"member": "bare Ir(111)", "note": "1s of N in N2O, bonded to N and O; counted from free N2O's N bonded to N and O", "r²SCAN": -7.75, "RPBE": -7.59, "PBEsol": -7.35}], "agreement": {"margin": 0.1, "all methods": {"on_each_member's_sign": {"agree": 7, "disagree": 0}, "on_each_pair's_order": {"agree": 19, "disagree": 0, "too_close_to_tell": 2}}, "RPBE against r²SCAN": {"on_each_member's_sign": {"agree": 7, "disagree": 0}, "on_each_pair's_order": {"agree": 19, "disagree": 0, "too_close_to_tell": 2}, "mean_difference": 0.236, "mean_absolute_difference_as_percent_of_the_mean_size": 2.9, "mean_absolute_difference_in_changes_between_members_as_percent_of_their_mean_size": 6.4}, "PBEsol against r²SCAN": {"on_each_member's_sign": {"agree": 7, "disagree": 0}, "on_each_pair's_order": {"agree": 19, "disagree": 0, "too_close_to_tell": 2}, "mean_difference": 0.491, "mean_absolute_difference_as_percent_of_the_mean_size": 6.1, "mean_absolute_difference_in_changes_between_members_as_percent_of_their_mean_size": 6.4}}}, {"quantity": "shift from the substrate's own line, of a surface atom that the species has changed, in eV", "methods_and_checks": ["Plane-wave PAW DFT in VASP 6.6.1, as the difference of total energies with and without a core hole, corrected on a surface for the hole's periodic images. Each functional takes the same structure, which r²SCAN+rVV10 in our DFT code relaxed, mostly from a learned potential's proposal. Each element's binding energies are tied to one measured line, so the functionals' agreement on their size shows little, and it's their changes between members that test them. The runs have a frozen core, and on our test molecules r²SCAN's 2p shifts of Al, Si, P and S were on average 6 to 7% larger than all-electron PySCF's, by up to 0.6 eV, and some metals' were off by as large a share or more. A small shift whose initial- and final-state parts nearly cancel can be off by a larger one. A member with unlike atoms of an element gives the sort that its note names. Unless the quantity names an element, that atom can be of another element from one member to the next, as the one that binds comes first. Outside metals each face has its own zero, its vacuum level, so a change of binding energy between faces includes that of their potentials, and spectra wouldn't show it as it stands. Members can differ in their site and coverage, and their own records have the known errors."], "members": [{"member": "bare Al(111)", "note": "2p3/2 of surface Al bonded to 5 Al, and to O and N of the species; its sort is unchecked against measurements", "r²SCAN": 0.51, "RPBE": 0.51, "PBEsol": 0.48}, {"member": "bare Co(0001)", "note": "2p3/2 of surface Co bonded to 9 Co, and to O of the species; its own record has a doubt", "r²SCAN": 0.03, "RPBE": -0.06, "PBEsol": -0.07}, {"member": "bare Mo(110)", "note": "3d5/2 of surface Mo bonded to 10 Mo, and to 2 N of the species", "r²SCAN": -0.11, "RPBE": -0.13, "PBEsol": -0.13}, {"member": "bare Ru(0001)", "note": "3d5/2 of surface Ru bonded to 9 Ru, and to N of the species", "r²SCAN": -0.17, "RPBE": -0.17, "PBEsol": -0.15}, {"member": "bare Rh(111)", "note": "3d5/2 of surface Rh bonded to 9 Rh, and to N of the species", "r²SCAN": -0.17, "RPBE": -0.19, "PBEsol": -0.19}, {"member": "bare W(110)", "note": "4f7/2 of surface W bonded to 10 W, and to O and 2 N of the species; its sort is unchecked against measurements", "r²SCAN": 0.31, "RPBE": 0.29, "PBEsol": 0.29}, {"member": "bare Ir(111)", "note": "4f7/2 of surface Ir bonded to 9 Ir, and to N of the species", "r²SCAN": -0.05, "RPBE": -0.04, "PBEsol": -0.03}], "agreement": {"margin": 0.1, "all methods": {"on_each_member's_sign": {"agree": 5, "disagree": 0, "too_close_to_tell": 2}, "on_each_pair's_order": {"agree": 14, "disagree": 0, "too_close_to_tell": 7}}, "RPBE against r²SCAN": {"on_each_member's_sign": {"agree": 5, "disagree": 0, "too_close_to_tell": 2}, "on_each_pair's_order": {"agree": 15, "disagree": 0, "too_close_to_tell": 6}, "mean_difference": -0.02, "mean_absolute_difference_as_percent_of_the_mean_size": 11.9, "mean_absolute_difference_in_changes_between_members_as_percent_of_their_mean_size": 11.5}, "PBEsol against r²SCAN": {"on_each_member's_sign": {"agree": 5, "disagree": 0, "too_close_to_tell": 2}, "on_each_pair's_order": {"agree": 14, "disagree": 0, "too_close_to_tell": 7}, "mean_difference": -0.0214, "mean_absolute_difference_as_percent_of_the_mean_size": 17.0, "mean_absolute_difference_in_changes_between_members_as_percent_of_their_mean_size": 14.6}}}]}